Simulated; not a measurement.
{"formula": "Na3AlTe3", "space_group": "P2_1/c", "property": "electric field gradients and quadrupole couplings", "method": {"name": "r²SCAN+rVV10", "program": "dft", "known_error": "In our tests on 74 crystals, 83 quadrupole couplings of various elements lay typically 10% from the measured ones, and within 25% four times in five, though small ones can be far off."}, "notes": ["The gradients are for atoms at rest. Vzz is the tensor's principal value of largest size. A coupling is the size of eQVzz/h, for the isotope's tabulated quadrupole moment Q (Stone, IAEA, INDC(NDS)-0833, 2021). A site's number counts its element's sites in the structure's order.", "Spin–orbit coupling is left out, which can move the gradients at and beside Te. In our tests it moved some heavy elements' by next to nothing, and Bi's in Bi₂Se₃ by over half.", "The remaining notes are on the crystal's structure and ground state.", "The gap in r²SCAN+rVV10 is typically 20 to 30% too narrow, by our tests."], "caution": "Some of these results are doubtful; see the notes after them.", "structure": {"cell": {"a": 7.985, "b": 7.659, "c": 16.028, "beta": 119.23}, "sites": [["Na", "4e", 0.0533, 0.0184, 0.276], ["Na", "4e", 0.28, 0.5017, 0.6049], ["Na", "4e", 0.3192, 0.0035, 0.5971], ["Al", "4e", 0.3335, 0.6398, 0.4169], ["Te", "4e", 0.0386, 0.7426, 0.9237], ["Te", "4e", 0.3449, 0.2101, 0.9258], ["Te", "4e", 0.3432, 0.7386, 0.266]], "relaxed_in": "r²SCAN+rVV10", "starting_structure": "a measured one from the Crystallography Open Database"}, "values": {"sites": {"Na1": {"Vzz_1e21_V_per_m2": 0.65, "asymmetry": 0.02, "isotope": "23Na", "quadrupole_coupling_size_MHz": 1.65, "highest_NQR_line_MHz": 0.823}, "Na2": {"Vzz_1e21_V_per_m2": 0.35, "asymmetry": 0.71, "isotope": "23Na", "quadrupole_coupling_size_MHz": 0.875, "highest_NQR_line_MHz": 0.473}, "Na3": {"Vzz_1e21_V_per_m2": -0.76, "asymmetry": 0.57, "isotope": "23Na", "quadrupole_coupling_size_MHz": 1.91, "highest_NQR_line_MHz": 1.01}, "Al": {"Vzz_1e21_V_per_m2": 1.26, "asymmetry": 0.83, "Vzz_axis": "at 79° to its shortest bond (to Te)", "isotope": "27Al", "quadrupole_coupling_size_MHz": 4.48, "highest_NQR_line_MHz": 1.22}, "Te1": {"Vzz_1e21_V_per_m2": 24.9, "asymmetry": 0.19}, "Te2": {"Vzz_1e21_V_per_m2": -25.0, "asymmetry": 0.24}, "Te3": {"Vzz_1e21_V_per_m2": 24.0, "asymmetry": 0.07}}}, "ground_state": {"method": "r²SCAN+rVV10", "program": "dft", "energy_above_hull_meV_per_atom": 0, "magnetic_order": "none"}, "notes_on_the_results": {"notes": ["By Löwdin's projections, Al's p orbital along the axis of Vzz holds 0.63 electrons, and the two across it 0.67 each on average. These counts move charge from anions to cations, so they compare only between sites with like neighbours, and to about 0.03 electron. In our tests an imbalance of under 0.2 electron followed the gradient poorly.", "Where the asymmetry is near 1, Vzz's sign and axis say little."]}, "run_times": {"this_property": ["r²SCAN+rVV10 single point with electric field gradients (28 atoms, 48 k-points): 24 s on 16 vCPUs (AMD EPYC).", "r²SCAN+rVV10 single point (28 atoms, 48 k-points): 31 s on 16 vCPUs (AMD EPYC).", "Together these used 15 vCPU-minutes."]}}